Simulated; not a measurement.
{"formula": "Tb11Ni4In9", "space_group": "Cmmm", "property": "electric field gradients and quadrupole couplings", "method": {"name": "r²SCAN", "program": "our DFT code", "known_error": "In our tests on 74 crystals, 83 quadrupole couplings of various elements lay typically 10% from the measured ones, and within 25% four times in five, though small ones can be far off."}, "notes": ["The gradients are for atoms at rest. Vzz is the tensor's principal value of largest size. A coupling is the size of eQVzz/h, for the isotope's tabulated quadrupole moment Q (Stone, IAEA, INDC(NDS)-0833, 2021). A site's number counts its element's sites in the structure's order.", "Spin–orbit coupling is left out, which can move the gradients at and beside In. In our tests it moved some heavy elements' by next to nothing, and Bi's in Bi₂Se₃ by over half.", "The gradient at Ni is less sure than the known error says. In our repeats of gradients over 0.3 × 10²¹ V/m² that passed our other checks, our DFT code's and VASP's sizes differed by over a quarter at 17 of 48 sites of Ni and 12 of 44 of Ir, against 4% of all others.", "In our tests on five metals of lanthanides with 4f in the core, each relaxed in both codes, our DFT code's and VASP's gradients at atoms other than the lanthanide and Pt differed by up to a quarter, and small ones and their asymmetries by more.", "Any hyperfine field from the 4f moments of Tb is left out.", "The remaining notes are on the crystal's structure and ground state.", "Tb is calculated as trivalent, with its 4f electrons held in the core, so their moment and levels are left out. Its PAW file is pslibrary's, regenerated with an added f projector that was set by agreement with VASP."], "caution": "Some of these results are doubtful; see the notes after them.", "structure": {"cell": {"a": 14.419, "b": 21.649, "c": 3.634}, "sites": [["Tb", "2a", 0, 0, 0], ["Tb", "4g", 0.3128, 0, 0], ["Tb", "4i", 0, 0.161, 0], ["Tb", "4i", 0, 0.3747, 0], ["Tb", "8p", 0.248, 0.1686, 0], ["Ni", "8q", 0.1523, 0.3987, 0.5], ["In", "2c", 0.5, 0, 0.5], ["In", "8q", 0.104, 0.2639, 0.5], ["In", "8q", 0.1491, 0.0705, 0.5]], "relaxed_in": "r²SCAN", "starting_structure": "a calculated one from the Materials Project"}, "values": {"sites": {"Tb1": {"Vzz_1e21_V_per_m2": null}, "Tb2": {"Vzz_1e21_V_per_m2": null}, "Tb3": {"Vzz_1e21_V_per_m2": null}, "Tb4": {"Vzz_1e21_V_per_m2": null}, "Tb5": {"Vzz_1e21_V_per_m2": null}, "Ni": {"Vzz_1e21_V_per_m2": 6.1, "asymmetry": 0.62, "isotope": "61Ni", "quadrupole_coupling_size_MHz": 23.9, "highest_NQR_line_MHz": 12.7}, "In1": {"Vzz_1e21_V_per_m2": 7.07, "asymmetry": 0.01, "Vzz_axis": "along c", "isotope": "115In", "quadrupole_coupling_size_MHz": 132, "highest_NQR_line_MHz": 22.0}, "In2": {"Vzz_1e21_V_per_m2": -6.96, "asymmetry": 0.98, "isotope": "115In", "quadrupole_coupling_size_MHz": 130, "highest_NQR_line_MHz": 19.8}, "In3": {"Vzz_1e21_V_per_m2": -7.76, "asymmetry": 0.67, "Vzz_axis": "towards a neighbouring Ni", "isotope": "115In", "quadrupole_coupling_size_MHz": 145, "highest_NQR_line_MHz": 23.2}}}, "ground_state": {"method": "r²SCAN", "program": "our DFT code", "energy_above_hull_meV_per_atom": 0, "magnetic_order_without_4f_moments": "none"}, "notes_on_the_results": {"notes": ["In 10²¹ V/m², Vzz comes out as +9.0 (asymmetry 0.88) at Tb1, +8.78 (asymmetry 0.69) at Tb2, +3.01 (asymmetry 0.82) at Tb3, +9.36 (asymmetry 0.62) at Tb4 and −4.03 (asymmetry 0.87) at Tb5. That isn't given as a value, since the 4f electrons are frozen as a round shell, which leaves out their own gradient.", "By Löwdin's projections, In1's p orbital along the axis of Vzz holds 0.73 electrons, and the two across it 0.91 each on average; In2's p orbital along the axis of Vzz holds 0.87 electrons, and the two across it 0.76 each on average; In3's p orbital along the axis of Vzz holds 0.88 electrons, and the two across it 0.76 each on average. These counts move charge from anions to cations, so they compare only between sites with like neighbours, and to about 0.03 electron. In our tests an imbalance of under 0.2 electron followed the gradient poorly.", "At Ni, a coarser mesh of k-points may change the gradient by up to a quarter, or by 0.04 × 10²¹ V/m² where it is small.", "Where the asymmetry is near 1, Vzz's sign and axis say little."]}, "run_times": {"this_property": ["Our DFT code, r²SCAN single point with electric field gradients, 2 runs (24 atoms): 32 s (168 k-points) and 62 s (330 k-points) on 16 vCPUs (AMD EPYC).", "Our DFT code, r²SCAN single point (24 atoms, 168 k-points): 47 s on 16 vCPUs (AMD EPYC).", "Together these used 38 vCPU-minutes."]}}